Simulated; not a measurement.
{"formula": "Nb3Bi", "space_group": "Pm-3n", "property": "plasma frequency and Fermi velocity", "method": {"name": "r²SCAN", "program": "The DFT code and BoltzTraP2 26.3.1", "known_error": "In our tests on 28 metals, its plasma frequencies missed the measured ones by 13% in the median and were mostly too high, most of all in the magnets Fe and FeSn, at 1.7 and 2.6 times the measured."}, "notes": ["BoltzTraP2 interpolated the bands from 330 irreducible k-points. The sums over the Fermi surface are at 300 K, without spin–orbit coupling. The plasma frequency is Drude's, unscreened. All electrons are taken to have one mean free path λ, which isn't calculated. Correlations that make electrons heavier are left out."], "values": {"plasma_frequency_eV": 2.01, "rms_fermi_velocity_1e5_m_per_s": 2.99, "resistivity_times_mean_free_path_1e-16_ohm_m2": 39.0}, "structure": {"cell": {"a": 5.354}, "sites": [["Nb", "6c", 0.25, 0, 0.5], ["Bi", "2a", 0, 0, 0]], "relaxed_in": "r²SCAN", "starting_structure": "a calculated one from the Materials Project"}, "ground_state": {"method": "r²SCAN", "program": "dft", "energy_above_hull_meV_per_atom": 0, "magnetic_order": "none"}, "run_times": {"this_property": ["r²SCAN single point with band energies, 3 runs (8 atoms, 500 k-points): from 6 s (bands at 28 k-points) to 11 s (bands at 140 k-points) on 4 vCPUs (AMD EPYC), summing to 25 s.", "r²SCAN single point with band energies, 4 runs (8 atoms, 500 k-points): from 11 s to 14 s (both of those: bands at 320 k-points) on 16 vCPUs, summing to 51 s.", "BoltzTraP2, band interpolation and Boltzmann transport, 4 runs (8 atoms): from 3 s (9 bands, 28 irreducible k-points) to 5 s (10 bands, 330 irreducible k-points) on 4 vCPUs (AMD EPYC), summing to 17 s.", "Together these used 16 vCPU-minutes."]}}